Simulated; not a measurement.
{"formula": "MoP3O9", "space_group": "Cc", "property": "magnetic ground state among collinear orders", "method": {"name": "r²SCAN+U (U = 2.7 eV on Mo)", "program": "dft", "known_error": "On oxides and halides with a U in our tests, it told rightly whether a magnet has a net moment or is an antiferromagnet in 158 of 184, missed measured ordered moments by 0.3 μB on average, and gave an order to 10 of 11 that really have none. Its competing phases and elements may have used any of our builds. Put on one zero, their energies agreed within 0.13 meV per atom in nine of ten, but about one magnetic run in fifty ended in another state."}, "notes": ["The moments are spins alone, and a site's is that within a sphere whose radius is about 0.4 of its atom's shortest bond. That holds only a third to three quarters of a 4d or 5d ion's spin.", "A crystal with this formula and space group has been made, but this one began from another, predicted structure, and needn't have the same arrangement of atoms.", "The gap in r²SCAN+U may be too narrow, but a U on Mo or W can also open a gap in a crystal that is really a metal."], "caution": "Some of these results are doubtful; see the notes after them.", "values": {"magnetic_order": "ferromagnetic", "kind_of_order_is_decided_in_this_method": false, "net_moment_μB_per_formula_unit": 3.0, "magnetisation_T": 0.2, "site_moments_μB": {"Mo": 1.78}, "list_of_orders": [{"order": "spins opposed in all of the Mo–Mo pairs at 5.47 Å and none at 5.76 Å", "energy_meV_per_magnetic_atom": -0.6}, {"order": "spins opposed in all of the Mo–Mo pairs at 5.47 Å and half at 5.76 Å", "energy_meV_per_magnetic_atom": -0.3}, {"order": "spins opposed in half of the Mo–Mo pairs at 5.47 Å and all at 5.76 Å", "energy_meV_per_magnetic_atom": -0.2}, {"order": "spins opposed in all of the Mo–Mo pairs at 5.47 Å and all at 5.76 Å", "energy_meV_per_magnetic_atom": -0.1}, {"order": "parallel spins", "energy_meV_per_magnetic_atom": 0}]}, "structure": {"cell": {"a": 13.559, "b": 6.617, "c": 9.655, "beta": 126.93}, "sites": [["Mo", "4a", 0, 0.2376, 0], ["P", "4a", 0.1431, 0.1031, 0.8269], ["P", "4a", 0.2429, 0.4339, 0.7327], ["P", "4a", 0.3554, 0.0854, 0.6717], ["O", "4a", 0.0369, 0.1184, 0.8343], ["O", "4a", 0.1284, 0.0379, 0.1958], ["O", "4a", 0.1551, 0.4207, 0.0955], ["O", "4a", 0.171, 0.3218, 0.7926], ["O", "4a", 0.2677, 0.0587, 0.0115], ["O", "4a", 0.2657, 0.2678, 0.6349], ["O", "4a", 0.3605, 0.4892, 0.3913], ["O", "4a", 0.3911, 0.0218, 0.3312], ["O", "4a", 0.4566, 0.158, 0.6659]], "relaxed_in": "r²SCAN+U (U = 2.7 eV on Mo)", "starting_structure": "a calculated one from the Alexandria database"}, "ground_state": {"method": "r²SCAN+U", "program": "dft", "energy_above_hull_meV_per_atom": 7}, "notes_on_the_results": {"notes": ["By their coarse meshes of k-points, the list's energies can be several meV off.", "The lowest orders that were compared lie within 1 meV per magnetic atom of each other, so in this method the crystal would order only below about 10 K, if at all, unless other pairs of spins couple more strongly.", "The crystal lies 7 meV per atom above another structure of this formula, a measured one (COD 1001602) in space group Cc too but with its atoms arranged differently.", "The magnetic order is undecided, since the lowest states are too close to rank with confidence. One of them has opposed spins and no net moment, and the values are for another.", "No state is clearly lower than this one, of those found from ten collinear starts. The list's distances and energies, per Mo, are from rougher runs with fewer k-points, on the structure relaxed from parallel spins. With the full k-points, and relaxed only where that promised a gain, the best other state lies 0.6 meV per Mo lower. That is so slight that parallel spins are shown by convention. The gap depends on the order: in r²SCAN+U and on the same k-points, another state, with opposed spins and no net moment, has a gap that is 0.09 eV wider. In the rougher runs, an opposed order at −0.1 meV per Mo has a gap in r²SCAN+U that is 0.15 eV wider than parallel spins'. The list leaves out further states, from −0.1 up."]}}